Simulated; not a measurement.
{"formula": "Bi3O4Cl", "space_group": "C2/c", "property": "relaxed structure and ground state", "method": {"name": "optB88-vdW", "program": "VASP 6.6.1", "in_general": "The crystal is relaxed with density functional theory in VASP, a plane-wave PAW code, using optB88-vdW, a nonlocal van der Waals functional, with spin. DFT starts from a learned potential's guess (PET-MAD or PET-OMat) where that lies near the starting structure, and from the starting structure too where the guess goes far. A few collinear magnetic orders are tried wherever a moment survives, and the relaxation keeps the starting symmetry unless such an order lowers it. All this is at 0 K, for perfectly ordered crystals, without zero-point energy, spin–orbit coupling or a Hubbard U. VASP gives the energies, forces and stresses, and our own optimiser moves the atoms and the cell, with the stress corrected for the finite cutoff.", "caveats": ["Spin–orbit coupling, which is left out, may narrow this gap. In our tests on 266 insulators with bismuth, pooled over methods from PBE and r²SCAN to hybrids and G₀W₀, it took 0.45 eV off the gap in the median, and up to 1.7."]}, "values": {"volume_Å3_per_atom": 18.99, "density_g_per_cm3": 7.94, "formation_energy_eV_per_atom": -1.417, "band_gap_eV": 2.33, "least_direct_gap_eV": 2.44, "magnetic_order": "none"}, "structure": {"cell": {"a": 19.387, "b": 5.72, "c": 5.729, "beta": 106.98}, "sites": [["Bi", "4e", 0, 0.715, 0.25], ["Bi", "8f", 0.1456, 0.2119, 0.4342], ["O", "8f", 0.0683, 0.4422, 0.5015], ["O", "8f", 0.09, 0.0358, 0.1016], ["Cl", "4c", 0.25, 0.25, 0]], "relaxed_in": "optB88-vdW", "starting_structure": "a measured one from the Crystallography Open Database", "before_relaxation": {"space_group": "C2/c", "cell": {"a": 19.281, "b": 5.648, "c": 5.695, "beta": 105.65}, "sites": [["Bi", "4e", 0, 0.7075, 0.25], ["Bi", "8f", 0.1466, 0.2078, 0.4332], ["O", "8f", 0.0651, 0.4337, 0.4794], ["O", "8f", 0.0931, 0.0381, 0.1074], ["Cl", "4c", 0.25, 0.25, 0]]}}, "measured": ["Measured at an unlisted temperature: a = 19.281 Å, b = 5.648 Å, c = 5.695 Å and β = 105.65° (Zeitschrift für Kristallographie - New Crystal Structures 213, 695, 1998; COD 8101670). The relaxed volume is 1.8% larger. In the measured cell, the relaxed fractional coordinates put every atom within 0.14 Å of its measured place."], "notes_on_the_results": {"notes": ["Relaxed Bi₃O₄Cl: space group C2/c, 16 atoms in the primitive cell, 18.99 Å³ per atom, 7.94 g/cm³", "Neighbours: Bi1 has 8 O at 2.27 to 2.83 Å. Bi2 has 3 O (1 at 2.11, 1 at 2.15 and 1 at 2.17 Å) and 4 Cl (1 at 3.28, 1 at 3.29 and 2 at 3.64 Å) [distorted BiO₃ trigonal pyramid; 1 more O at 3.18 Å]. O1 has 3 Bi (1 at 2.11, 1 at 2.27 and 1 at 2.39 Å). O2 has 4 Bi (2 at 2.15 to 2.17 and 2 at 2.66 to 2.83 Å, the nearest two 121° apart). Cl has 8 Bi (2 at 3.28, 2 at 3.29 and 4 at 3.64 Å). The shortest Bi–Bi distance is 3.75 Å.", "Formation energy: −1.417 eV per atom, from rhombohedral Bi (space group R-3m), O₂ molecules and Cl₂ molecules.", "Magnetism: no moments survive from a start with parallel spins.", "Band gap (optB88-vdW): 2.33 eV, indirect, from the zone-boundary point k = (0.5, 0.5, 0) to the zone-boundary point k = (1, 0, 0). The least direct gap is 2.44 eV, at the zone-boundary point k = (1, 0, 0). Spin–orbit coupling, which is left out, may narrow this gap. In our tests on 266 insulators with bismuth, pooled over methods from PBE and r²SCAN to hybrids and G₀W₀, it took 0.45 eV off the gap in the median, and up to 1.7. Here k is in the reciprocal axes of the conventional cell."]}, "run_times": {"this_calculation": ["VASP, optB88-vdW single point (16 atoms, 20 k-points, spin-polarised, light settings): 2.2 min on 32 vCPUs (Intel Xeon).", "The learned potential PET-OMat, finite-difference Hessian to precondition DFT's relaxation, 2 runs (16 atoms): 7 to 10 s each on 4 vCPUs (Intel Xeon).", "VASP, optB88-vdW relaxation, 2 runs (16 atoms): 4.5 min (20 k-points, 6 steps) and 4.7 min (64 k-points, 3 steps) on 32 vCPUs.", "VASP, optB88-vdW single point with band energies (16 atoms, 32 k-points, bands at 112 k-points): 4.5 min on 32 vCPUs (Intel Xeon).", "Together these used 8.4 vCPU-hours."]}}